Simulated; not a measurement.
{"formula": "MoO3", "space_group": "Pm-3m", "property": "band gap", "method": {"name": "HSE06, without phonons or spin–orbit coupling, but for the values that name the coupling", "program": "dft", "known_error": "In our tests on 27 semiconductors to which it gave under 1 eV, HSE06 missed the measured gap by 0.2 eV on average."}, "notes": ["In our tests on 16 gaps under 4 eV, HSE06 with the coupling was 0.2 eV narrower than measured on average, and it can be 1 eV narrower in an ionic crystal."], "caution": "The crystal's structure or ground state is in some doubt; see the notes after the results.", "structure": {"cell": {"a": 3.79}, "sites": [["Mo", "1a", 0, 0, 0], ["O", "3d", 0.5, 0, 0]], "relaxed_in": "r²SCAN", "starting_structure": "a calculated one from the Alexandria database"}, "values": {"band_gap_eV": 0.84, "gap_type": "indirect", "valence_top_at": "R", "conduction_bottom_at": "Γ", "least_direct_gap_eV": 1.94, "least_direct_gap_at": "Γ", "band_gap_with_spin_orbit_eV": 0.77}, "measured": ["Measured on MoO3 (Pnma): band gap 2.9 eV (crystalline).", "Measured on MoO3 (α, Pnma): band gap 3.1 eV.", "Measured on MoO3 (Pnma): optical gap 3.05 eV (direct edge, optical spectra).", "Measured on MoO3 (orthorhombic alpha-MoO3, Pnma): smallest direct gap 3.2 eV (nanostructure, diffuse reflectance spectroscopy)."], "ground_state": {"method": "r²SCAN", "program": "dft", "energy_above_hull_meV_per_atom": 116, "band_gap_eV": 0.19, "magnetic_order": "none"}, "notes_on_the_results": {"notes": ["The gap with spin–orbit coupling is HSE06's, less the 0.07 eV that the coupling takes from the gap in r²SCAN on this structure.", "The remaining notes are on the crystal's structure and ground state.", "The crystal lies 116 meV per atom above another structure of this formula, one from the Materials Project in space group P2_1/c.", "Another structure of this formula, a measured one (COD 9014987) in space group Pnma, lies 89 meV per atom below the crystal."]}, "run_times": {"this_property": ["HSE06 single point, 2 runs (4 atoms, 256 k-points): 5 s each on 16 vCPUs (AMD EPYC).", "r²SCAN+SOC single point with band energies (4 atoms, 256 k-points, with a search for the band edges over many further k-points): 5 s on 4 vCPUs (AMD EPYC).", "Together these used 3.0 vCPU-minutes.", "Of these, the runs added for a study of the band edges with spin–orbit coupling (methods run: r²SCAN+SOC) used 20 vCPU-seconds.", "A calculation may also rest on runs that weren't added for it."]}}